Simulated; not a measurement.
{"formula": "HfSi2", "space_group": "Cmcm", "property": "orbital make-up of the electronic states", "method": {"name": "r²SCAN, with Löwdin's projections of the states", "program": "our DFT code", "known_error": "In our tests on 61 crystals, our DFT code and VASP agreed within 0.05 eV on a centre and 1 point on a share nine times in ten, but another choice of orbitals often changes a share by 10 to 60% of itself, and typically moves a centre by 0.1 eV, or by 0.3 for an early metal's d and 0.7 for a metal's p."}, "notes": ["Our DFT code projects the states on free atoms' orbitals, made orthogonal by Löwdin's method, and our own script averages over energy, so counts and shares are approximate.", "A shell's centre is the mean energy of the middle 80% of its filled states, over all its element's atoms, and its marks are the means around their 10% and 90% points. Its count includes its share of the bonds, so a formally empty shell has one too.", "Energies are from the Fermi level, and states are counted down to −17 eV. A shell may have gaps between its marks, so its centre is a mean and needn't be a level. Weight in a distant band can pull a mark far out, and the centre too.", "Densities of states are of both spins, and are converged to about 5%, except beside narrow peaks and in dips. Those at the Fermi level are averaged over about 0.1 eV, so beside a steep edge they take in its tail.", "The rest of the states lies in shells that aren't named, such as most elements' outer s, or in no orbital, as between the atoms. Most metals' empty p shells aren't projected on, so their neighbours' counts and shares take in part of that weight.", "These states are calculated without spin–orbit coupling, which would split Hf 5d."], "values": {"filled_shells": {"Hf 5d": {"electrons_per_atom": 3.5, "centre_eV": -3.51, "lower_mark_eV": -8.4, "upper_mark_eV": -1.1}, "Si 3p": {"electrons_per_atom": 2.8, "centre_eV": -4.45, "lower_mark_eV": -9.3, "upper_mark_eV": -1.9}}, "states_at_the_fermi_level_per_eV_per_atom": 0.21, "mean_states_per_eV_per_atom_in_ranges_from_the_fermi_level": {"−1.5 to 0 eV": 0.2, "−0.3 to 0 eV": 0.14, "0 to 0.3 eV": 0.34, "0 to 1.5 eV": 0.42}, "shares_at_the_fermi_level_percent": {"Hf 5d": 55, "Si 3p": 33, "the rest": 12}, "states_at_the_fermi_level_per_eV_per_atom_of_its_element": {"Hf 5d": 0.35, "Si 3p": 0.11}}, "structure": {"cell": {"a": 3.652, "b": 14.605, "c": 3.643}, "sites": [["Hf", "4c", 0, 0.1058, 0.25], ["Si", "4c", 0, 0.4469, 0.25], ["Si", "4c", 0, 0.7498, 0.25]], "relaxed_in": "r²SCAN", "starting_structure": "a measured one from the Crystallography Open Database"}, "ground_state": {"method": "r²SCAN", "program": "our DFT code", "energy_above_hull_meV_per_atom": 10, "magnetic_order": "none"}, "notes_on_the_results": {"notes": ["Within 1.5 eV of the Fermi level the density of states, per eV and atom and averaged over about 0.1 eV, is highest (0.52) at the upper end of that range. Within 1.5 eV of the Fermi level it is lowest (0.10) at −0.35 eV."]}, "run_times": {"this_property": ["Our DFT code, r²SCAN single point with density of states (6 atoms, 10×10×10 k-mesh, 6,498-point k-mesh for the density of states): 25 s on 16 vCPUs (AMD EPYC)."]}}